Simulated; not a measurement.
{"formula": "Zr2ZnAl", "space_group": "Cmmm", "property": "Bader charges", "method": {"name": "r²SCAN, with Bader's analysis of the density", "program": "our DFT code", "known_error": "In our tests on over 100 crystals, our DFT code's and VASP's mean charges of an element differed by 0.01 e in the median, and by about 0.3 e at most, in perchlorates, where our DFT code's match a calculation with all the electrons."}, "notes": ["A Bader charge is not an oxidation state: in a salt it's usually smaller, and in an alloy it also counts how the atoms share the space.", "Our own script averages the atoms' charges, and gives any maximum of the density on a bond between two like atoms of a non-metal or metalloid to those atoms.", "Electrons between the atoms, as in an electride, count as an atom's unless the density has a maximum there."], "structure": {"cell": {"a": 6.117, "b": 8.056, "c": 3.051}, "sites": [["Zr", "4e", 0.25, 0.25, 0], ["Zn", "2c", 0.5, 0, 0.5], ["Al", "2d", 0, 0, 0.5]], "relaxed_in": "r²SCAN", "starting_structure": "a calculated one from the Alexandria database"}, "values": {"mean_charges_e": {"Zr": 0.88, "Zn": -0.93, "Al": -0.84}, "mean_basin_volumes_Å3": {"Zr": 17.3, "Zn": 19.8, "Al": 20.8}}, "ground_state": {"method": "r²SCAN", "program": "our DFT code", "energy_above_hull_meV_per_atom": 63, "magnetic_order": "none"}, "run_times": {"this_property": ["Our DFT code, r²SCAN single point with Bader charges (4 atoms, 2,662 k-points): 20 s on 4 vCPUs (Intel Xeon)."]}}